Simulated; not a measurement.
{"formula": "La2Ni4As3P", "space_group": "P-4m2", "property": "Bader charges", "method": {"name": "r²SCAN, with Bader's analysis of the density", "program": "our DFT code", "known_error": "In our tests on over 100 crystals, our DFT code's and VASP's mean charges of an element differed by 0.01 e in the median, and by about 0.3 e at most, in perchlorates, where our DFT code's match a calculation with all the electrons."}, "notes": ["Sites are numbered by element in the order of the structure's list, and are given only where an element's atoms differ by 0.05 e or more.", "A Bader charge is not an oxidation state: in a salt it's usually smaller, and in an alloy it also counts how the atoms share the space.", "Our own script averages the atoms' charges, and gives any maximum of the density on a bond between two like atoms of a non-metal or metalloid to those atoms.", "Electrons between the atoms, as in an electride, count as an atom's unless the density has a maximum there."], "values": {"mean_charges_e": {"La": 1.57, "Ni": -0.11, "As": -0.68, "P": -0.66}, "charges_of_unlike_sites_e": {"As1": -0.45, "As2": -0.8}, "mean_basin_volumes_Å3": {"La": 20.0, "Ni": 12.9, "As": 19.2, "P": 17.2}}, "structure": {"cell": {"a": 4.214, "c": 9.377}, "sites": [["La", "2g", 0, 0.5, 0.2516], ["Ni", "1a", 0, 0, 0], ["Ni", "1b", 0.5, 0.5, 0], ["Ni", "2g", 0, 0.5, 0.6078], ["As", "1c", 0.5, 0.5, 0.5], ["As", "2g", 0, 0.5, 0.8708], ["P", "1d", 0, 0, 0.5]], "relaxed_in": "r²SCAN", "starting_structure": "a calculated one from the Alexandria database"}, "ground_state": {"method": "r²SCAN", "program": "our DFT code", "energy_above_hull_meV_per_atom": 31, "magnetic_order": "none"}, "run_times": {"this_property": ["Our DFT code, r²SCAN single point with Bader charges (10 atoms, 576 k-points): 56 s on 4 vCPUs (AMD EPYC)."]}}